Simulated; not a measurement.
{"formula": "Ba2MnPoO6", "space_group": "Fm-3m", "property": "magnetic ordering temperature, exchange couplings and magnons", "method": {"name": "r²SCAN linear response, with a classical Monte Carlo", "program": "The DFT code and UppASD 6.0.2", "known_error": "On insulators it came within a fifth of the measured ordering temperature for 10 of 16 in our first test, but within a quarter for only 3 of 11 in a second, where it gave 0.5 to 5 times the measured one."}, "notes": ["These values belong to the calculated collinear order, which may well not be the real one, and another order would have others.", "The spins are turned slightly, with all the electrons free to relax, and the energy is mapped on E = −Σ J e·e over pairs of unit vectors, so a positive J favours parallel spins.", "The response is on a k-mesh of 108 points, with 212 empty bands and a smearing of 0.05 eV.", "The response leaves out the U with which the crystal was relaxed.", "The model leaves out anisotropy, which can hold a collinear order against a small gain.", "The Curie–Weiss temperature is much rougher than an ordering temperature, and can have the wrong sign where couplings compete.", "A coupling's neighbours are the number of such pairs that an atom of its first site has, on average.", "With the same couplings, quantum spins S would have mean-field and Curie–Weiss temperatures (S + 1)/S times as large as these classical ones.", "For Cr, Mn, Fe and Ni, r²SCAN's couplings are about 1.1 to 1.7 times too strong (judging by Alaei et al., arXiv:2504.15764). Classical spins order too low, which partly hides that in the temperature.", "The values leave out spin–orbit coupling.", "The remaining notes are on the crystal's structure and ground state.", "Nearly all the compounds of Po from which the hull is built are copies of like elements' compounds, so a missing competing phase is likelier than usual.", "A non-collinear magnetic order, of which none was calculated, may be lower.", "The ground state's two gaps alone don't show whether spin–orbit coupling has inverted the bands.", "Without spin–orbit coupling, the gap in r²SCAN+U of a compound of Pb, Bi or Po can be far wider than the real one, as it is in PbTe and Bi₂Te₃.", "With spin–orbit coupling a gap in r²SCAN+U is usually too narrow, unless the bands are inverted, so it needn't be nearer the real one than the gap without.", "r²SCAN+U can choose the wrong magnetic order, or give one to a crystal that really has none."], "caution": "Some of these results are doubtful; see the notes after them.", "values": {"neel_temperature_K": null, "mean_field_temperature_K": null, "curie_weiss_temperature_K": -130, "model_keeps_the_order": false, "magnon_bandwidth_meV": null, "mean_spins_with_what_they_induce_μB": {"Mn": 3.03}, "chief_couplings": [{"pair": "Mn–Mn", "distance_Å": 5.85, "neighbours": 12, "spins": "67% opposed", "J_meV": -2.39}, {"pair": "Mn–Mn", "distance_Å": 8.28, "neighbours": 6, "spins": "parallel", "J_meV": -0.83}, {"pair": "Mn–Mn", "distance_Å": 11.71, "neighbours": 12, "spins": "parallel", "J_meV": -0.06}]}, "structure": {"cell": {"a": 8.278}, "sites": [["Ba", "8c", 0.25, 0.25, 0.25], ["Mn", "4a", 0, 0, 0], ["Po", "4b", 0.5, 0.5, 0.5], ["O", "24e", 0.2351, 0, 0]], "relaxed_in": "r²SCAN+U (U = 1.7 eV on Mn)", "starting_structure": "a guess, made by putting other elements into another crystal's structure, with its cell estimated from like compounds, by learned potentials and a fit to DFT's volumes"}, "ground_state": {"method": "r²SCAN+U", "program": "dft", "energy_above_hull_meV_per_atom": 26, "magnetic_order": "antiferromagnetic"}, "notes_on_the_results": {"notes": ["In this calculation it is an insulator.", "All of one atom's couplings add up to: Mn +4.73 meV. In such a sum each counts as positive where it favours this order. The model fades them out between 7 and 14 Å, and each sum is of the faded ones, though the chief couplings are given whole. In the model, parallel spins lie 19 meV per spin above this order, with the structure held.", "Cooled in UppASD, the model ends in another collinear order, 1.7 meV per spin below this order. That gain is 40.7% of the cooled state's energy. In that state the Mn–Mn pairs at 5.85 Å that are opposed in this order have a mean cosine of −0.50, and the Mn–Mn pairs at 5.85 Å that are parallel in this order have a mean cosine of 0.00.", "In a classical Monte Carlo (UppASD) the cooled state orders at 11 K, against 31 K in mean field. Since that state isn't the collinear order that was calculated, neither of its temperatures is given as a value. Couplings from small turns may not hold so far from the calculated order, so they suggest only that turning some spins would lower it.", "In our tests this response put near neighbours' couplings up to about 4 meV too far in favour of the order that it started from. With couplings as weak as these, that can decide whether the order is stable, and raise its temperature and its magnons' energies and speeds.", "The remaining notes are on the crystal's structure and ground state.", "In rougher runs, whose k-points may differ, another magnetic order lies only 0.6 meV per Mn below the one that is given, and has a gap in r²SCAN+U that is about 0.5 eV wider."]}, "run_times": {"this_property": ["r²SCAN single point (20 atoms, 64 k-points, spin-polarised, light settings): 33 s on 4 vCPUs (Intel Xeon).", "r²SCAN single point with exchange couplings (20 atoms, 108 k-points, spin-polarised): 5.3 min on 16 vCPUs (Intel Xeon).", "UppASD, classical Heisenberg Monte Carlo temperature scan with the model's ground state (2 spins and 78 couplings per cell, supercells of some thousands of spins): 43 s on 16 vCPUs (Intel Xeon).", "Together these used 98 vCPU-minutes."]}}